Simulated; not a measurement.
{"formula": "CoNiPd2", "space_group": "P-1", "property": "relaxed structure and formation energy", "method": {"name": "r²SCAN", "program": "dft", "known_error": "On magnetic metals in our tests, it missed measured formation enthalpies by 0.08 eV per atom and volumes by 2% on average. Its competing phases and elements may have used any of our builds. Put on one zero, their energies agreed within 0.13 meV per atom in nine of ten, but about one magnetic run in fifty ended in another state."}, "notes": ["A learned potential took the relaxation's first steps, and DFT finished it. No distortion of lower symmetry was looked for, except any that an order of spins or orbitals brings, so the crystal may be unstable against one.", "The hull is built from a list of measured and predicted phases of these elements, in the same method. Most of those were relaxed by a learned potential and then loosely by DFT, which in a few left the potential's cell as it was.", "In our tests the cohesive energies of 22 transition metals missed by 0.4 eV per atom on average, and a compound carries its elements' errors in proportion.", "The states at the Fermi level are averaged over about 0.1 eV.", "A label such as Pd1 counts that element's sites, in the structure's order.", "The formation energy is relative to ferromagnetic fcc Co (lower in r²SCAN than its usual form), ferromagnetic fcc Ni and fcc Pd (ferromagnetic in r²SCAN, unlike the real metal; the moments lower that metal by about 10 meV per Pd atom).", "r²SCAN puts the magnetic metals Cr, Fe and Co too low in energy beside many of their compounds, so one that has been made can seem unstable, most of all where that element is among its competing phases. In our tests, the formation energies of CoSb, Co₂P, Zr₂Co, HfCo₂, FeGe, FeSi and Cr₃Si lay about 0.1 to 0.2 eV per atom above measured ones, but those of Pt's alloys with Cr or Fe (CrPt₃, FePt, FePt₃ and Fe₃Pt) lay about as far below.", "r²SCAN can give a metal moments that are too large, or that the real one lacks, and can choose the wrong order."], "structure": {"cell": {"a": 4.737, "b": 5.207, "c": 5.206, "alpha": 63.26, "beta": 84.92, "gamma": 66.66}, "sites": [["Co", "2i", 0.2195, 0.0024, 0.3602], ["Ni", "2i", 0.2211, 0.5037, 0.8605], ["Pd", "2i", 0.2715, 0.9796, 0.8642], ["Pd", "2i", 0.2718, 0.4779, 0.3628]], "relaxed_in": "r²SCAN", "before_relaxation": {"source": "a calculated one from the Alexandria database", "space_group": "P-1", "cell": {"a": 4.674, "b": 5.287, "c": 5.291, "alpha": 61.51, "beta": 87.18, "gamma": 70.08}, "sites": [["Co", "2i", 0.2214, 0.002, 0.3691], ["Ni", "2i", 0.2272, 0.5035, 0.8671], ["Pd", "2i", 0.2663, 0.9841, 0.8679], ["Pd", "2i", 0.2678, 0.4826, 0.3675]]}}, "values": {"formation_energy_eV_per_atom": 0.023, "energy_above_hull_meV_per_atom": 49, "cohesive_energy_eV_per_atom": 4.37, "band_gap_eV": 0.0, "states_at_fermi_level_per_eV_per_atom": 0.82, "unenhanced_sommerfeld_coefficient_mJ_per_K2_per_mol_of_atoms": 1.93, "density_g_per_cm3": 10.48, "volume_Å3_per_atom": 13.09, "magnetic_order": "ferromagnetic", "kind_of_order_is_decided_in_this_method": true, "net_moment_μB_per_formula_unit": 3.49, "dimensions_of_bonding": 3, "is_polar": false, "nearest_neighbours_Å": {"Co–Ni": 2.41, "Ni–Pd": 2.59}, "neighbours": {"Co": "3 Ni (1 at 2.41, 1 at 2.73 and 1 at 2.74 Å), 1 Co at 2.43 Å and 7 Pd at 2.59 to 2.64 Å", "Ni": "3 Co (1 at 2.41, 1 at 2.73 and 1 at 2.74 Å), 1 Ni at 2.44 Å and 7 Pd at 2.59 to 2.65 Å", "Pd1": "3 Ni (1 at 2.59, 1 at 2.60 and 1 at 2.63 Å), 4 Co (2 at 2.60, 1 at 2.62 and 1 at 2.64 Å) and 5 Pd at 2.73 to 2.81 Å", "Pd2": "4 Ni (2 at 2.59, 1 at 2.64 and 1 at 2.65 Å), 3 Co (1 at 2.59, 1 at 2.60 and 1 at 2.64 Å) and 5 Pd at 2.73 to 2.83 Å"}, "lowest_mixture_of_other_formulas": [{"formula": "Co2NiPd6", "space_group": "Fmmm", "share_of_atoms": 0.5, "formation_energy_eV_per_atom": -0.027, "structure_is_by_analogy": true}, {"formula": "CoNi", "space_group": "Pmma", "share_of_atoms": 0.278, "formation_energy_eV_per_atom": -0.024, "structure_is_from": "our own calculations"}, {"formula": "NiPd3", "space_group": "P4/mmm", "share_of_atoms": 0.222, "formation_energy_eV_per_atom": -0.023, "structure_is_by_analogy": true}], "energy_above_that_mixture_meV_per_atom": 49}, "notes_on_the_results": {"notes": ["Another structure of this formula, one built by analogy with a form of CoNiPt₂, in space group P4/mmm, lies 26 meV per atom above the crystal."]}, "run_times": {"relaxation_and_ground_state": ["The learned potential PET-OMat, first guess at the structure, which DFT may not use (8 atoms): 7 s on 4 vCPUs (AMD EPYC).", "r²SCAN single point, 2 runs (8 atoms): 30 s (336 k-points, light settings) and 32 s (100 k-points, spin-polarised) on 4 vCPUs (Intel Xeon).", "r²SCAN single point, 34 runs (spin-polarised): from 13 s to 1.8 min (both of those: 8 atoms, 336 k-points, light settings) on 16 vCPUs, summing to 18 min.", "r²SCAN relaxation, 5 runs (spin-polarised): from 42 s (8 atoms, 378 k-points, 6 steps) to 1.9 min (16 atoms, 440 k-points, 6 steps) on 16 vCPUs (AMD EPYC), summing to 5.2 min.", "r²SCAN single point (8 atoms, 336 k-points, spin-polarised, light settings): 4.2 min on 16 vCPUs (AMD EPYC).", "r²SCAN single point with band energies, 3 runs (8 atoms, 880 k-points, bands at 350 k-points, spin-polarised): 48 to 52 s each on 16 vCPUs (AMD EPYC), summing to 2.5 min.", "Together these used 8.1 vCPU-hours."]}}